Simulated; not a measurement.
{"formula": "K2ScNp3O12", "space_group": "C2/m", "property": "orbital make-up of the electronic states", "method": {"name": "r²SCAN+U (U = 1 eV on Np), with Löwdin's projections of the states", "program": "dft", "known_error": "We haven't tested it with a U on an f shell, and without a U another choice of orbitals often changes a share by 10 to 60% of itself, and typically moves a centre by 0.1 eV, or by 0.3 for an early metal's d and 0.7 for a metal's p."}, "notes": ["The DFT code projects the states on free atoms' orbitals, made orthogonal by Löwdin's method, and our own script averages over energy, so counts and shares are approximate.", "A shell's centre is the mean energy of the middle 80% of its filled states, over all its element's atoms, and its marks are the means around their 10% and 90% points. Its count includes its share of the bonds, so a formally empty shell has one too.", "What a shell has below the lowest energy that is counted, as in the 2s bands of N, O and F, is left out, so its count can be short.", "Energies are from the valence-band top, and states are counted down to −12 eV, or −17 for K 3p. A shell may have gaps between its marks, so its centre is a mean and needn't be a level. Weight in a distant band can pull a mark far out, and the centre too.", "The U lowers the filled states of the shell that it acts on and raises the empty ones, so these figures depend on its size.", "In reality the 5f states of Np are much changed by spin–orbit coupling and by correlation, which are left out, so their figures are only a rough guide.", "The shares of the highest filled and the lowest empty state are means over any states that are degenerate with them. Those within 0.3 eV can differ, since a flatter band nearby can outweigh that state.", "The rest of the states lies in shells that aren't named, such as most elements' outer s, or in no orbital, as between the atoms. Most metals' empty p shells aren't projected on, so their neighbours' counts and shares take in part of that weight.", "The d shells of Sc and Np are wide enough to take in part of the neighbours' states, so their weight in the filled states can be too high.", "The remaining notes are on the crystal's structure and ground state.", "The ground state's moments on neptunium are the spins alone, without the orbital moments that spin–orbit coupling brings. The real moments on neptunium, and their order, may be quite different, or they may vanish.", "With spin–orbit coupling a gap in r²SCAN+U is usually too narrow, so it needn't be nearer the real one than the gap without.", "r²SCAN+U can choose the wrong magnetic order, or give one to a crystal that really has none.", "With a U, an order of the f orbitals can distort a crystal far more than it really does."], "caution": "The crystal's structure or ground state is in some doubt; see the notes after the results.", "structure": {"cell": {"a": 12.749, "b": 7.864, "c": 7.565, "beta": 121.8}, "sites": [["K", "4i", 0.3507, 0, 0.6755], ["Sc", "2a", 0, 0, 0], ["Np", "2c", 0, 0, 0.5], ["Np", "4e", 0.25, 0.25, 0], ["O", "4i", 0.0623, 0, 0.3175], ["O", "4i", 0.3202, 0, 0.0574], ["O", "8j", 0.1275, 0.183, 0.6752], ["O", "8j", 0.1282, 0.1926, 0.0655]], "relaxed_in": "r²SCAN+U (U = 1 eV on Np)", "starting_structure": "a calculated one from the Alexandria database"}, "values": {"filled_shells": {"K 3p": {"electrons_per_atom": 6.0, "centre_eV": -12.48, "lower_mark_eV": -12.5, "upper_mark_eV": -12.4}, "Sc 3d": {"electrons_per_atom": 1.1, "centre_eV": -2.99, "lower_mark_eV": -4.0, "upper_mark_eV": -1.1}, "Np 6d": {"electrons_per_atom": 1.6, "centre_eV": -3.25, "lower_mark_eV": -4.1, "upper_mark_eV": -1.9}, "Np 5f": {"electrons_per_atom": 3.5, "centre_eV": -1.64, "lower_mark_eV": -3.0, "upper_mark_eV": -0.2}, "O 2p": {"electrons_per_atom": 4.5, "centre_eV": -2.14, "lower_mark_eV": -3.8, "upper_mark_eV": -0.4}}, "shares_within_0.3_eV_of_the_valence_band_top_percent": {"O 2p": 57, "Np 5f": 37, "the rest": 5}, "shares_within_0.3_eV_of_the_conduction_band_bottom_percent": {"Np 5f": 100}, "shares_of_the_highest_filled_state_percent": {"O 2p": 73, "Np 5f": 16, "the rest": 10}, "shares_of_the_lowest_empty_state_percent": {"Np 5f": 100}}, "ground_state": {"method": "r²SCAN+U", "program": "dft", "energy_above_hull_meV_per_atom": 92, "magnetic_order": "antiferromagnetic"}, "notes_on_the_results": {"notes": ["The highest energy at which K 3p holds most of the states is −12.42 eV, and the next band begins 7.90 eV above that.", "The remaining notes are on the crystal's structure and ground state.", "The crystal's relaxation began in space group R-3m with 18 atoms in the primitive cell, and didn't keep that symmetry.", "The electrons with a U may settle in several states, and this is the lowest that a search found in this cell."]}, "run_times": {"this_property": ["r²SCAN+U single point with density of states (18 atoms, 4×4×4 k-mesh, 9×9×9 k-mesh for the density of states, spin-polarised): 19 min on 16 vCPUs (Intel Xeon)."]}}